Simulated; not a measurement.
{"formula": "HoPt2In", "space_group": "P6_3/mmc", "property": "Bader charges", "method": {"name": "r²SCAN, with Bader's analysis of the density", "program": "our DFT code", "known_error": "In our tests on ten compounds of lanthanides with 4f in the core, our DFT code's charge on the lanthanide was 0.03 to 0.08 e higher than VASP's, and no other element's differed by more."}, "notes": ["A Bader charge is not an oxidation state: in a salt it's usually smaller, and in an alloy it also counts how the atoms share the space.", "Our own script averages the atoms' charges, and gives any maximum of the density on a bond between two like atoms of a non-metal or metalloid to those atoms.", "Electrons between the atoms, as in an electride, count as an atom's unless the density has a maximum there.", "The values leave out spin–orbit coupling.", "The remaining notes are on the crystal's structure and ground state.", "Ho is calculated as trivalent, with its 4f electrons held in the core, so their moment and levels are left out. Its PAW file is pslibrary's, regenerated with an added f projector that was set by agreement with VASP.", "The ground state's values with spin–orbit coupling are our DFT code's without it, plus the changes that VASP finds in r²SCAN, since our DFT code can't add it with our PAW files that hold 4f electrons in the core."], "values": {"mean_charges_e": {"Ho": 1.74, "Pt": -1.19, "In": 0.65}, "mean_basin_volumes_Å3": {"Ho": 15.3, "Pt": 23.3, "In": 17.7}}, "structure": {"cell": {"a": 4.532, "c": 8.964}, "sites": [["Ho", "2c", "1/3", "2/3", 0.25], ["Pt", "4f", "1/3", "2/3", 0.5917], ["In", "2a", 0, 0, 0]], "relaxed_in": "r²SCAN", "starting_structure": "a calculated one from the Open Quantum Materials Database"}, "ground_state": {"method": "r²SCAN", "program": "our DFT code", "energy_above_hull_meV_per_atom": 0, "magnetic_order_without_4f_moments": "none"}, "run_times": {"this_property": ["Our DFT code, r²SCAN single point with Bader charges (8 atoms, 726 k-points): 22 s on 4 vCPUs (AMD EPYC)."]}}